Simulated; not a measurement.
{"material": "amorphous Ge₁₆Te₆₃Se₂₁", "nominal_atomic_percent": {"Ge": 16.0, "Se": 21.0, "Te": 63.0}, "how_its_cells_were_made": "A learned potential (a NEP) cooled 6 melts of about 100 atoms (starting temperature 1200 K) at 0.7 K/ps, under 0.3 GPa, and another, PET-MAD, annealed them. VASP, in r²SCAN+rVV10 without spin, then relaxed each glass's atoms and volume at 0 K. The melts were cooled under a load, which was chosen to bring six trial glasses near their measured densities. So fast a quench leaves more disorder than a real glass has, and the composition may really crystallise or unmix.", "cell": "Number 3 of 6. One cell's values scatter about the glass's.", "atoms_in_the_cell": {"Ge": 16, "Se": 21, "Te": 63}, "structure": {"method": "A learned potential's quench, last relaxed in r²SCAN+rVV10 by our DFT code.", "cubic_cell_side_angstrom": 15.117, "positions_angstrom": {"Ge": [[4.95, 11.06, 13.69], [0.5, 7.6, 14.61], [12.24, 8.78, 0.77], [3.96, 3.41, 13.06], [4.7, 12.27, 10.06], [6.26, 2.84, 0.51], [14.92, 6.34, 11.34], [7.1, 13.51, 12.28], [4.49, 12.95, 6.37], [9.93, 11.62, 2.0], [3.8, 6.64, 7.28], [4.85, 5.84, 10.43], [14.34, 12.38, 12.12], [13.98, 0.38, 14.0], [11.86, 7.08, 9.47], [6.39, 10.84, 1.64]], "Se": [[4.18, 11.81, 1.99], [11.29, 13.6, 2.1], [5.38, 13.37, 13.89], [3.28, 7.38, 9.5], [2.58, 13.16, 10.69], [3.98, 5.53, 14.09], [6.44, 12.71, 5.01], [13.85, 8.15, 10.2], [1.53, 7.62, 12.42], [13.87, 9.19, 14.18], [6.24, 9.47, 14.86], [9.52, 10.46, 4.03], [15.04, 5.41, 0.03], [6.14, 14.16, 10.21], [10.52, 10.3, 0.1], [7.9, 12.65, 1.31], [0.89, 0.47, 12.64], [4.89, 11.19, 7.96], [7.5, 1.11, 1.54], [2.58, 12.48, 5.05], [6.01, 2.24, 13.35]], "Te": [[8.66, 0.32, 13.03], [14.48, 10.89, 6.41], [5.17, 10.06, 11.33], [13.25, 13.14, 3.67], [7.52, 9.0, 3.23], [13.2, 8.92, 3.18], [9.45, 6.84, 6.36], [2.22, 1.23, 5.47], [13.96, 1.61, 7.23], [9.33, 4.77, 11.76], [5.58, 3.73, 4.62], [0.9, 14.06, 6.25], [1.97, 5.9, 2.84], [4.24, 15.05, 1.99], [10.34, 13.21, 6.04], [7.94, 12.48, 7.13], [3.83, 2.75, 1.71], [11.48, 1.31, 8.6], [0.62, 1.81, 3.23], [11.56, 12.5, 9.11], [14.98, 5.46, 4.62], [14.76, 11.1, 2.53], [11.16, 2.81, 14.45], [10.86, 6.17, 3.06], [12.73, 4.22, 3.66], [13.52, 4.96, 13.03], [2.14, 8.23, 5.85], [8.61, 11.44, 12.14], [2.08, 8.36, 1.43], [12.15, 6.81, 6.88], [8.4, 1.86, 10.29], [9.26, 4.06, 6.29], [7.2, 3.27, 8.1], [12.03, 10.26, 7.49], [9.83, 8.58, 10.1], [6.1, 7.7, 6.67], [13.89, 12.98, 14.6], [11.26, 6.38, 0.35], [0.06, 5.18, 8.99], [1.53, 11.05, 11.74], [11.78, 4.61, 10.38], [1.47, 14.68, 1.79], [2.62, 11.24, 14.87], [0.5, 2.44, 9.24], [8.17, 2.64, 3.61], [3.7, 3.47, 10.48], [10.62, 13.45, 12.4], [3.28, 4.21, 6.7], [13.27, 1.85, 0.92], [7.42, 5.18, 0.83], [6.46, 1.19, 5.8], [4.37, 0.17, 7.57], [12.27, 10.97, 11.37], [9.77, 7.45, 12.66], [4.51, 9.2, 4.66], [7.08, 6.15, 9.09], [2.09, 2.4, 14.54], [12.18, 1.17, 12.26], [5.65, 6.22, 2.66], [14.42, 14.6, 10.73], [1.38, 9.89, 7.98], [5.94, 6.4, 12.73], [10.45, 0.87, 6.12]]}}, "density": {"method": "The volume that VASP's r²SCAN+rVV10 gave after the learned potential's quench.", "known_error": "It was about 4% under the measured density in 32 chalcogenide glasses and films.", "g_per_cm3": 5.22}, "thermal_conductivity": {"method": "Calculated by the harmonic theory of Allen and Feldman, in r²SCAN+rVV10 without spin, by our plane-wave PAW DFT code. That relaxed the cell's atoms again at its volume, to 0.003 eV/Å, and found its force constants by perturbation theory, at 300 eV and Γ. They were interpolated to 4×4×4 wavevectors, with the long-ranged forces of the Born charges. A mode's diffusivity sums its couplings to the others by the heat flux, and we gave that sum's delta function a Gaussian's standard deviation of 0.29 meV, which is four spacings of the lower half of the modes. The modes have Bose–Einstein statistics, and the structure is frozen at every temperature. Anharmonicity, the long free paths of sound waves, any electrons' heat and a film's interfaces are left out.", "known_error": "It usually reads low, and it failed its check on changes. For about 35 chalcogenide glasses and films at room temperature, it gave a median of about 0.75 of the measured value, and 0.6 to 1.15 for eight in ten. Most bulk selenides read about 0.7, as did Ge₂Sb₂Te₅, the best-measured film, while one laboratory's films and two Te-rich glasses mostly read high. It followed the changes among bulk Ge–Ga–Se glasses, but among like tellurides it did worse than assuming none. Other temperatures are unchecked, and many such glasses soften or crystallise below 600 K.", "at_300_k_w_per_m_k": 0.12, "along_x_y_and_z_at_300_k_w_per_m_k": [0.121, 0.11, 0.128], "by_temperature_w_per_m_k": {"100 K": 0.114, "150 K": 0.117, "200 K": 0.119, "250 K": 0.119, "300 K": 0.12, "400 K": 0.12, "500 K": 0.12, "600 K": 0.121}}, "dielectric_response": {"method": "Perturbation theory in r²SCAN+rVV10 by our DFT code, on one shifted k-point, with the ions' part from the harmonic modes at Γ. One soft mode can dominate that part in a cell.", "known_error": "These weren't checked against measurements, and defect levels in a quenched cell's gap can inflate them. In 99 chalcogenide cells the electronic constant was a median 6% above that of a method in VASP, and the static one 9%. In this cell, the program warned that the k-points may be too few for this response.", "electronic_dielectric_constant": 13.7, "static_dielectric_constant": 25.5, "mean_born_charges_e": {"Ge": 2.3, "Se": -1.49, "Te": -0.09}}, "run_times": ["r²SCAN+rVV10 relaxation, perturbation theory with a field and Allen–Feldman sums in our DFT code (100 atoms): 2,772 s on 16 vCPUs (AMD EPYC)."]}